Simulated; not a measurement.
{"formula": "CoP4O12", "space_group": "P-1", "property": "band gap", "method": {"name": "HSE06, without phonons or spin–orbit coupling", "program": "dft", "known_error": "In our tests on 44 magnetic insulators of 3d metals, HSE06 missed the measured gap, mostly an edge of absorption, by 0.7 eV on average, and was usually too wide."}, "notes": ["The least direct gap is taken within one spin.", "HSE06's band edges were sought on its k-mesh, at points where the ground state's bands lie at or near their edges, and where its own levels pointed to a narrower gap. So a place that symmetry doesn't fix is usually taken from those bands, and is only rough.", "Excitations within a partly filled d shell can absorb light far below this gap.", "Coordinates of k are in the reciprocal axes of the conventional cell.", "The remaining notes are on the crystal's structure and ground state.", "r²SCAN+U can choose the wrong magnetic order, or give one to a crystal that really has none.", "With a U, an order of the d orbitals can distort a crystal far more than it really does."], "structure": {"cell": {"a": 7.182, "b": 7.642, "c": 9.141, "alpha": 107.93, "beta": 90.49, "gamma": 117.66}, "sites": [["Co", "1a", 0, 0, 0], ["Co", "1f", 0.5, 0, 0.5], ["P", "2i", 0.0605, 0.8132, 0.6237], ["P", "2i", 0.212, 0.4106, 0.919], ["P", "2i", 0.2533, 0.8134, 0.1257], ["P", "2i", 0.3072, 0.5914, 0.5785], ["O", "2i", 0.0265, 0.657, 0.156], ["O", "2i", 0.0287, 0.9314, 0.7738], ["O", "2i", 0.1353, 0.655, 0.6512], ["O", "2i", 0.17, 0.3484, 0.4842], ["O", "2i", 0.197, 0.3033, 0.0338], ["O", "2i", 0.2005, 0.9326, 0.53], ["O", "2i", 0.2292, 0.9468, 0.0443], ["O", "2i", 0.314, 0.6567, 0.0035], ["O", "2i", 0.3328, 0.3708, 0.7907], ["O", "2i", 0.4074, 0.7086, 0.4701], ["O", "2i", 0.4153, 0.9237, 0.2703], ["O", "2i", 0.4672, 0.6272, 0.7069]], "relaxed_in": "r²SCAN+U (U = 2.3 eV on Co)", "starting_structure": "a calculated one from the Alexandria database"}, "values": {"band_gap_eV": 2.93, "gap_type": "indirect", "valence_top_at": "near k = (0, 0, 0.33)", "conduction_bottom_at": "zone-boundary point k = (0, 0.5, 0)", "least_direct_gap_eV": 2.98, "least_direct_gap_at": "zone-boundary point k = (0.5, 0, −0.5)", "sizes_of_the_largest_moments_within_atomic_spheres_μB": {"Co": 3.19, "O": 0.35}}, "ground_state": {"method": "r²SCAN+U", "program": "dft", "energy_above_hull_meV_per_atom": 76, "band_gap_eV": 1.65, "magnetic_order": "ferrimagnetic", "kind_of_order_is_decided_in_this_method": false}, "notes_on_the_results": {"notes": ["Both edges belong to the minority spin.", "The remaining notes are on the crystal's structure and ground state.", "The crystal's relaxation began in space group C2/c with 34 atoms in the primitive cell, and didn't keep that symmetry."]}, "run_times": {"this_property": ["HSE06 single point with band energies (34 atoms, 3×3×3 k-mesh, bands at 9 k-points, spin-polarised): 75 s on 16 vCPUs (AMD EPYC)."]}}